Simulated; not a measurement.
{"formula": "Ag5Al3", "space_group": "C2/m", "property": "electron–phonon coupling and superconductivity", "method": {"name": "Harmonic phonons and their coupling to the electrons by linear response in r²SCAN, without spin–orbit coupling, and then the isotropic Eliashberg equations, with an assumed μ* of 0.13, the conventional value (arXiv:cond-mat/9604124), which we take at the phonons' root mean square energy", "program": "dft", "known_error": "In our tests on 39 superconductors it gave 0.3 to 5.5 times the measured transition temperature, and typically 1.3 times, on 20 its λ was typically 1.5 times the value inferred from experiment, and a few metals that hardly superconduct, or don't, got transitions of up to 12 K."}, "notes": ["The mesh of phonons stands for a supercell 11 Å wide. The electrons' smearing of 0.4 eV, with which the phonons were calculated, can hide a weak charge-density wave. For the sums over the Fermi surface, the phonons and their coupling were interpolated onto a much denser mesh.", "With an eighth of the points on the mesh for the Fermi surface, λ comes out within 1%. The full mesh's density of states is within 3% of the converged one. The phonons' own mesh wasn't refined. At q = (0, 0, 0.5), q = (0.5, 0.5, 0) and q = (1, 0, −0.5) in the reciprocal axes of the cell that is given, where a distortion would double the primitive cell, the phonons are merely interpolated, so an instability there could be missed.", "A transition temperature of zero means that none was found down to 0.1 K."], "values": {"electron_phonon_coupling_lambda": 0.28, "lambda_by_the_element_that_moves": {"Ag": 0.17, "Al": 0.12}, "three_lowest_branches_share_of_lambda_percent": 25, "most_strongly_coupled_share_of_the_zone_that_gives_half_of_lambda_percent": 43, "superconducting_temperature_K": 0.0, "superconducting_temperature_at_other_mu_star_K": {"0.10": 0, "0.16": 0}, "superconducting_temperature_anisotropic_K": 0.0, "sommerfeld_coefficient_with_phonon_enhancement_mJ_per_K2_per_mol_of_formula_units": 5.7, "states_of_both_spins_at_fermi_level_per_eV_per_atom": 0.24, "plasma_energy_eV": 6.7, "root_mean_square_fermi_speed_1e6_m_per_s": 1.09, "coupling_weighted_logarithmic_mean_phonon_energy_meV": 15, "coupling_weighted_root_mean_square_phonon_energy_meV": 21, "lambda_times_mean_square_phonon_energy_meV2": 120, "phonon_energy_below_which_half_of_lambda_lies_meV": 14, "highest_phonon_energy_meV": 36}, "structure": {"cell": {"a": 11.978, "b": 2.92, "c": 9.495, "beta": 127.51}, "sites": [["Ag", "2a", 0, 0, 0], ["Ag", "4i", 0.1174, 0, 0.3719], ["Ag", "4i", 0.2354, 0, 0.7474], ["Al", "2d", 0, 0.5, 0.5], ["Al", "4i", 0.3764, 0, 0.119]], "relaxed_in": "r²SCAN", "starting_structure": "a calculated one from the Alexandria database"}, "ground_state": {"method": "r²SCAN", "program": "dft", "energy_above_hull_meV_per_atom": 19, "magnetic_order": "none"}, "run_times": {"this_property": ["r²SCAN single point (8 atoms, 81 k-points): 7 s on 4 vCPUs (Intel Xeon).", "r²SCAN single point (8 atoms, 735 k-points): 11 s on 16 vCPUs (Intel Xeon).", "r²SCAN relaxation, 2 runs (8 atoms): 8 s (300 k-points, 5 steps) and 17 s (735 k-points, 4 steps) on 16 vCPUs (Intel Xeon).", "r²SCAN DFPT electron–phonon coupling with its ground state, Boltzmann resistivity and Eliashberg equations (8 atoms, 432 k-points, 16-point q-mesh, 8,192-point fine k- and q-mesh): 78 min on 60 vCPUs (Intel Xeon).", "Together these used 79 vCPU-hours."]}}